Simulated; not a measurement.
{"formula": "NiPtAu", "space_group": "I4mm", "property": "optical response and colour of a metal", "method": {"name": "r²SCAN", "program": "dft", "known_error": "In our tests on 21 metals, its reflectance near 633 nm missed the measured one by 4 percentage points in the median, but by 19 to 28 in copper, TiN and AuAl₂, and in an earlier test by 38 in VN."}, "notes": ["The spectrum is that of independent particles, without local fields or spin–orbit coupling. The free electrons' damping isn't calculated, but taken as 0.1 eV. The transitions between bands are smeared by 0.1 eV, and their lifetimes, which would smooth peaks and dips, are left out.", "A reflectance is a flat surface's at normal incidence, and the colour is that of its mirror reflection in daylight. They and ε are means over polarisations. The film is free-standing and has that mean ε, and the sunlight is AM1.5G. The sphere is far smaller than the wavelength, and a value for a range is a mean over photon energy.", "r²SCAN puts the filled d bands of Au too high, so any transitions from them begin too low, in a true metal by some tenths of an eV. These are the figures of the magnetic order that is given, and can change much with that order. The plasma energy and colour can be far off if the moments are false.", "The lowest plasmon is taken as the first energy at which ε₁ rises through zero with an ε₂ under 2, or under 5 if that zero is sharp.", "The remaining notes are on the crystal's structure and ground state.", "r²SCAN can give a metal moments that are too large, or that the real one lacks, and can choose the wrong order."], "caution": "The crystal's structure or ground state is in some doubt; see the notes after the results.", "structure": {"cell": {"a": 2.794, "c": 11.19}, "sites": [["Ni", "2a", 0, 0, 0], ["Pt", "2a", 0, 0, 0.3535], ["Au", "2a", 0, 0, 0.6626]], "relaxed_in": "r²SCAN", "starting_structure": "a calculated one from the Alexandria database"}, "values": {"unscreened_plasma_energy_of_free_electrons_eV": 4.29, "least_unscreened_plasma_energy_over_polarisations_eV": 3.54, "polarisation_of_plasmon_and_onset": "across c", "lowest_plasmon_eV": null, "interband_onset_eV": null, "reflectance_percent": {"450 nm": 64, "550 nm": 65, "633 nm": 68, "650 nm": 68}, "permittivity_at_633_nm": {"ε1": -13, "ε2": 22}, "interband_ε2": {"0.5 eV": 155, "0.75 eV": 89, "1 eV": 61, "1.25 eV": 45, "1.5 eV": 32, "2 eV": 21, "3 eV": 11, "5 eV": 5.8}, "plasmonic_quality_−ε1/ε2_at_633_nm": 0.58, "colour_CIELAB": {"L*": 85, "a*": 0, "b*": 2, "C*": 2}, "sunlight_absorbed_by_an_opaque_piece_percent": 29, "daylight_through_a_10_nm_film_percent": 20, "width_of_hyperbolic_range_eV": 0.0, "absorption_of_a_small_sphere_in_water_um2_per_um3": {"400 to 700 nm": 15, "700 to 1350 nm": 3.1}, "mean_interband_ε2_from_800_to_2500_nm": 69}, "ground_state": {"method": "r²SCAN", "program": "dft", "energy_above_hull_meV_per_atom": 87, "magnetic_order": "antiferromagnetic", "kind_of_order_is_decided_in_this_method": false}, "notes_on_the_results": {"notes": ["The free electrons' plasma energy is 4.29 eV (4.6 across c and 3.5 along c). The plasmon is given for light polarised across c, where the crystal conducts best. That polarisation's ε₁ first rises through zero at 6.39 eV, but with an ε₂ of 4.6 that is too damped to count as a plasmon. With such a loss a zero counts only if its width is under a fifth of its energy, and this one's width is 4.42 eV. That polarisation has no plasmon up to 24 eV.", "For light polarised across c, the ε₂ of the transitions between bands is already over 1 at 0.3 eV, the lowest energy that is looked at, so no onset is given.", "At 633 nm, depending on the polarisation, it reflects 70% across c and 64% along c, a contrast of 6 points.", "The absorption of a small sphere of it in water has no strong, clear peak between 0.5 and 5 eV, but rises to 81 μm² per μm³ by 5 eV. The sphere's plasmon needs ε₁ near −3.5 and a small ε₂.", "From 7.59 eV to 8 eV, the highest that is looked at, ε₁ is negative for one polarisation and positive for another, and that is the widest of several such stretches. But to count as hyperbolic it has to be larger in size than ε₂ in both, and no such range is 0.05 eV wide. Within that stretch it comes nearest at 7.99 eV, where ε is −0.27 + 3.8i across c and 0.24 + 3.6i along c.", "The remaining notes are on the crystal's structure and ground state.", "The magnetic order is undecided, since the lowest states are too close to rank with confidence."]}, "run_times": {"this_property": ["r²SCAN single point with independent-particle optics (6 atoms, 2,304 k-points, 105 bands, k·p interpolation between the k-points, spin-polarised): 72 s on 16 vCPUs (AMD EPYC)."]}}